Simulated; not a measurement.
{"formula": "SnH5C2PO3", "space_group": "Cc", "property": "lattice thermal conductivity", "of": {"temperature_K": 300}, "method": {"name": "the phonons' Boltzmann equation with three-phonon, four-phonon and isotope scattering, and wave-like tunnelling between branches, on forces from r²SCAN+rVV10", "program": "The DFT code, phono3py 4.13 and FourPhonon 1.3, with our own scripts for the force constants", "known_error": "In our tests near 300 K, some in PBEsol, crystals that were too anharmonic for this method or had imaginary modes came out at 0.3 to 4 times the measured value."}, "notes": ["Wavevectors q are in the reciprocal axes of the conventional cell. After ≡ comes the shortest equivalent one.", "The values leave out spin–orbit coupling.", "The remaining notes are on the crystal's structure and ground state.", "The gap in r²SCAN+rVV10 is typically 20 to 30% too narrow, by our tests."], "caution": "Some of these results are doubtful; see the notes after them.", "values": {"conductivity_W_per_m_K": null}, "structure": {"cell": {"a": 4.597, "b": 18.291, "c": 6.396, "beta": 99.19}, "sites": [["Sn", "4a", 0, 0.0707, 0], ["H", "4a", 0.0702, 0.2632, 0.188], ["H", "4a", 0.1562, 0.3739, 0.8399], ["H", "4a", 0.2418, 0.2433, 0.9662], ["H", "4a", 0.3222, 0.1696, 0.366], ["H", "4a", 0.411, 0.3044, 0.1615], ["C", "4a", 0.0313, 0.3497, 0.9548], ["C", "4a", 0.1988, 0.2866, 0.0749], ["P", "4a", 0.4401, 0.0774, 0.621], ["O", "4a", 0.2245, 0.4647, 0.2136], ["O", "4a", 0.231, 0.0273, 0.4747], ["O", "4a", 0.3017, 0.1122, 0.7995]], "relaxed_in": "r²SCAN+rVV10", "starting_structure": "a measured one from the Crystallography Open Database"}, "ground_state": {"method": "r²SCAN+rVV10", "program": "dft", "energy_above_hull_meV_per_atom": 17, "magnetic_order": "none"}, "notes_on_the_results": {"notes": ["The conductivity isn't settled, since the calculation gives its phonons a mean width of 75.3% of their frequencies, counting none as over 100%, which is too wide for the method, whose limit is 8%. That width may be the method's error, since the crystal has stiff bonds, with phonons up to 3099 cm⁻¹, and where such bonds swing, as in a molecular ion, this method can overstate four-phonon scattering. Without four-phonon scattering, whose calculated rates are unsure once they are so high, the mean width would be 4.4%. The fitted force constants give no imaginary phonon.", "The mesh of phonons is too coarse for it. Much of the heat would pass by tunnelling between modes, which this method overestimates in a crystal of weakly bound layers, chains or molecules. The solution itself came to 3.52 W/(m K), as a mean over directions. That and the figures below may be far off, and count as no values. In our tests, crystals that were too anharmonic mostly came out at 0.4 to 0.9 times their measured conductivities, but CuI at 4 times. The force constants were fitted to the forces in 142 randomly displaced supercells, with Born charges found by perturbation theory with r²SCAN.", "By direction, the solution came to 4.73 W/(m K) along a, 2.37 along b and 3.66 along c, and its principal values are 2.37, 3.25 and 4.93. The lowest lies along b. The lowest isn't settled, since much of it is tunnelling between modes, which this method overestimates across weakly bound layers or chains.", "The heat capacity is 1.76 MJ/(m³ K). In displacements as large as classical thermal motion's, the cubic forces are 14% of the harmonic ones. The strongest bonds set that figure, which says little of a loosely held atom. Over all the modes, most of which carry little heat, the phonons' widths are on average 75.3% of their frequencies, and would be 4.4% without four-phonon scattering. Four-phonon collisions make 73% of the scattering of those that carry the heat.", "Half of the heat is carried by phonons below 33 cm⁻¹, and nine tenths below 501, in a spectrum that reaches 3099 and whose widest gap runs from 1501 to 3011. Half is carried by free paths of over 1.8 nm, in modes that hold 0.11% of the heat capacity. Half is carried by phonons that are faster than 2.7 km/s, and half by those that live longer than 0.46 ps. These medians follow whichever modes still carry the heat, so more scattering can raise them.", "By frequency, in steps of 200 cm⁻¹ from zero, the shares of the heat are 79, 2, 13, 0, 1 and 5%. By branch, counted from the lowest at each wavevector, the first 6 carry 13, 37, 25, 1, 0 and 0%, and the other 66 together 23%.", "These are the 8 modes with the largest shares of the heat on this mesh of 270 wavevectors, each with its number of equivalent wavevectors, its frequency, speed and lifetime, and their joint share: branch 2 at q = (0, 0, 1/5), ×2, 26 cm⁻¹, 2.7 km/s, 4.0 ps, 27.1%; branch 3 at q = (0, 1/3, 0), ×2, 20 cm⁻¹, 3.0 km/s, 1.9 ps, 7.9%; branch 3 at q = (0, 0, 1/5), ×2, 36 cm⁻¹, 4.1 km/s, 0.44 ps, 7.0%; branch 1 at q = (0, 1/3, 0), ×2, 7 cm⁻¹, 1.1 km/s, 11 ps, 6.7%; branch 3 at q = (0, 1/3, 1/5), ×4, 40 cm⁻¹, 3.5 km/s, 0.21 ps, 3.6%; branch 3 at q = (1/9, 1, 0), ×2, 41 cm⁻¹, 2.8 km/s, 0.95 ps, 3.4%; branch 2 at q = (1/9, 0, 1/5), ×2, 34 cm⁻¹, 2.2 km/s, 0.80 ps, 2.5%; branch 2 at q = (1/9, 1/3, 1/5), ×4, 34 cm⁻¹, 1.9 km/s, 0.43 ps, 1.7%. The modes nearest Γ also stand for the longer waves that the mesh misses, so their shares, and those of the lowest frequencies, depend on the mesh. The four-phonon rates are sampled at random, so the lifetime and share of a mode that is scattered mostly that way can be far off.", "It would be 19% higher without four-phonon scattering, the same with one isotope of each element, and the same by relaxation times. Tunnelling between modes gives 99% of it, or 3.5 W/(m K), which is left out of the shares of the heat above. In grains of 100 nm, whose walls scatter every phonon, it is 3.51 W/(m K), or 100% as much. That includes 3.5 W/(m K) of tunnelling, which was calculated again with the walls' scattering added to the modes' widths. Of the heat in those grains, tunnelling aside, half is carried below 34 cm⁻¹ and nine tenths below 502, and the lowest three branches carry 74%. Tunnelling isn't calculated again for the mean values without four-phonon scattering and with one isotope of each element, but is held at 3.5 W/(m K).", "By the fitted force constants, the lowest optical mode at Γ is 62 cm⁻¹, with 57% of its kinetic energy on Sn, 19% on O and 12% on C; and the lowest mode of the waves that double the cell, at the zone-boundary point q = (1, 0, 0) ≡ (0, 1, 0), is 14 cm⁻¹, with 55% of its kinetic energy on Sn, 21% on O and 14% on P. Under 40 cm⁻¹ the fit can be off by tens of cm⁻¹, and can hide a weak instability. A mode can be low because its atoms are heavy, so these shares needn't show which atom is held most loosely.", "At 300 K its phonons are strongly damped. Heat then also shifts their frequencies, which is left out, and can change the value by a third or more. The widths and the four-phonon share may be too high, and the conductivity too low, since the crystal has stiff bonds, with phonons up to 3099 cm⁻¹, and where such bonds swing, as in a molecular ion, this method can overstate four-phonon scattering. Hydrogen's zero-point motion is large, and its effect on the force constants is left out. In our test, r²SCAN gave LiH 1.5 times its measured conductivity, and NaH 3 times a pressed pellet's.", "In its harmonic spectrum, by frozen waves, a mode at Γ or on the zone's boundary is too soft, beside the calculation's noise, to be sure of its frequency or that it's real."]}, "run_times": {"this_property": ["Drawing of randomly displaced supercells: 7 s on 4 vCPUs (AMD EPYC).", "r²SCAN+rVV10 single point, 146 runs: from 5 s (72 atoms, 4 k-points) to 18 s (120 atoms, 2×2×2 k-mesh) on 16 vCPUs, summing to 24 min.", "r²SCAN DFPT permittivity and Born charges with their ground state (24 atoms, 40 k-points, further k-points of its own for the field's response): 10 s on 16 vCPUs (AMD EPYC).", "phono3py and FourPhonon, phonon Boltzmann transport with three-phonon scattering and randomly sampled four-phonon processes, after a fit of force constants to given forces (24 atoms, 270 three-phonon q-points): 21 min on 16 vCPUs (AMD EPYC).", "Together these used 12 vCPU-hours."]}}